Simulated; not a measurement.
{"formula": "RbLiSrI4", "space_group": "P2_1/m", "property": "relaxed structure and formation energy", "method": {"name": "r²SCAN+rVV10", "program": "our DFT code"}, "notes": ["A learned potential took the relaxation's first steps, and DFT finished it. No distortion of lower symmetry was looked for, except any that an order of spins or orbitals brings, so the crystal may be unstable against one.", "The values with spin–orbit coupling rest on a further run, with no atom moved. All the others leave it out. In our tests on six compounds, our DFT code and VASP differed by 0.01 eV per atom on average in the coupling's effect on the formation energy.", "The hull is built from a list of measured and predicted phases of these elements, in the same method. Most of those were relaxed by a learned potential and then loosely by DFT, which in a few left the potential's cell as it was.", "A label such as I1 counts that element's sites, in the structure's order.", "The formation energy is relative to bcc Rb, bcc Li, fcc Sr (ferromagnetic in r²SCAN+rVV10, unlike the real metal; the moments lower that metal by about 8 meV per Sr atom) and solid I₂.", "Our list of phases has no other structure of this formula, so none was compared.", "The gap of a halide in r²SCAN+rVV10 is typically 25 to 35% too narrow, by our tests.", "With spin–orbit coupling a gap in r²SCAN+rVV10 is usually too narrow, so it needn't be nearer the real one than the gap without."], "values": {"formation_energy_eV_per_atom": -1.702, "energy_above_hull_meV_per_atom": 29, "cohesive_energy_eV_per_atom": 3.16, "band_gap_eV": 4.09, "gap_is_direct": false, "least_direct_gap_eV": 4.15, "density_g_per_cm3": 4.1, "volume_Å3_per_atom": 39.78, "magnetic_order": "none", "formation_energy_with_spin_orbit_eV_per_atom": -1.686, "band_gap_with_spin_orbit_eV": 3.86, "least_direct_gap_with_spin_orbit_eV": 3.93, "dimensions_of_bonding": 3, "is_polar": false, "nearest_neighbours_Å": {"Li–I": 2.67, "Sr–I": 3.26, "Rb–I": 3.52}, "neighbours": {"Rb": "8 I at 3.52 to 4.20 Å and 1 Li at 4.14 Å [1 more I at 4.70 Å]", "Li": "4 I (2 at 2.67 and 2 at 2.71 Å) [LiI₄ tetrahedron, angles 98 to 114°]", "Sr": "6 I at 3.26 to 3.39 Å [SrI₆ trigonal prism]", "I1": "1 Li at 2.67 Å, 1 Sr at 3.26 Å and 1 Rb at 3.52 Å", "I2": "1 Li at 2.67 Å, 1 Sr at 3.32 Å and 3 Rb (1 at 3.64 and 2 at 4.20 Å)", "I3": "1 Li at 2.71 Å, 2 Sr at 3.34 and 3.39 Å and 2 Rb at 3.72 and 3.83 Å"}, "shortest_distances_of_other_pairs_Å": {"Li–Sr": 3.89}, "lowest_mixture_of_other_formulas": [{"formula": "RbSr2I5", "space_group": "P2_1/c", "share_of_atoms": 0.571, "formation_energy_eV_per_atom": -1.914, "structure_is_from": "the Materials Project"}, {"formula": "LiI", "space_group": "Fm-3m", "share_of_atoms": 0.214, "formation_energy_eV_per_atom": -1.365, "structure_is_from": "the Materials Project"}, {"formula": "Rb2LiI3", "space_group": "Pnma", "share_of_atoms": 0.214, "formation_energy_eV_per_atom": -1.609, "structure_is_from": "Alexandria"}], "energy_above_that_mixture_meV_per_atom": 29}, "structure": {"cell": {"a": 7.584, "b": 7.934, "c": 9.787, "beta": 108.97}, "sites": [["Rb", "2e", 0.2327, 0.25, 0.0552], ["Li", "2e", 0.7715, 0.25, 0.6847], ["Sr", "2e", 0.2294, 0.25, 0.5569], ["I", "2e", 0.5564, 0.25, 0.4076], ["I", "2e", 0.5774, 0.25, 0.8685], ["I", "4f", 0.0183, 0.507, 0.725]], "relaxed_in": "r²SCAN+rVV10", "before_relaxation": {"source": "a calculated one from the Alexandria database", "space_group": "P2_1/m", "cell": {"a": 7.802, "b": 8.185, "c": 10.041, "beta": 108.38}, "sites": [["Rb", "2e", 0.2443, 0.25, 0.0558], ["Li", "2e", 0.7647, 0.25, 0.6775], ["Sr", "2e", 0.2216, 0.25, 0.5537], ["I", "2e", 0.5443, 0.25, 0.4095], ["I", "2e", 0.5628, 0.25, 0.8532], ["I", "4f", 0.01, 0.503, 0.7183]]}}, "notes_on_the_results": {"notes": ["Through its 4 I, Li shares edges with 2 Sr, and corners with 2 Sr. Through its 6 I, Sr shares edges with 2 Li and 2 Sr, and corners with 2 Li. That count leaves out Rb.", "No moments survive from a start with parallel spins.", "The band gap is indirect, from Γ to the zone-boundary point k = (0.5, 0, 0). The least direct gap lies at Γ. Here k is in the reciprocal axes of the conventional cell."], "on_the_method": {"known_error": "On compounds with a large volume per atom in our tests, it missed measured formation enthalpies by 0.06 eV per atom and volumes by 1.7% on average. Its competing phases and elements may have used any of our builds. Put on one zero, their energies agreed within 0.13 meV per atom in nine of ten, but about one magnetic run in fifty ended in another state."}}, "run_times": {"relaxation_and_ground_state": ["The learned potential PET-MAD, first guess at the structure, which DFT may not use (14 atoms): 10 s on 4 vCPUs (AMD EPYC).", "Our DFT code, r²SCAN+rVV10 single point (14 atoms, 3×3×3 k-mesh, spin-polarised): 12 s on 16 vCPUs (Intel Xeon).", "Our DFT code, r²SCAN+rVV10 single point (14 atoms, 18 k-points): 15 s on 4 vCPUs (Intel Xeon).", "Our DFT code, r²SCAN+rVV10 relaxation, 2 runs (14 atoms): 13 s (3×3×3 k-mesh, 6 steps) and 18 s (72 k-points, 2 steps) on 16 vCPUs (Intel Xeon).", "Our DFT code, r²SCAN+rVV10 single point with band energies, 2 runs (14 atoms, 3×3×3 k-mesh): 10 s (bands at 55 k-points) and 13 s (bands at 10 k-points) on 16 vCPUs.", "Our DFT code, r²SCAN+rVV10+SOC single point with band energies, 2 runs (14 atoms, 18 k-points): 21 s (with a search for the band edges over many further k-points) and 30 s (bands at 12 k-points) on 16 vCPUs (Intel Xeon).", "Together these used 33 vCPU-minutes."]}}